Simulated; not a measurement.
{"formula": "Ca2Cu2Zn", "space_group": "C2/c", "property": "electric field gradients and quadrupole couplings", "method": {"name": "r²SCAN", "program": "dft", "known_error": "In our tests on 74 crystals, 83 quadrupole couplings of various elements lay typically 10% from the measured ones, and within 25% four times in five, though small ones can be far off."}, "notes": ["The gradients are for atoms at rest. Vzz is the tensor's principal value of largest size. A coupling is the size of eQVzz/h, for the isotope's tabulated quadrupole moment Q (Stone, IAEA, INDC(NDS)-0833, 2021)."], "caution": "Some of these results are doubtful; see the notes after them.", "values": {"sites": {"Ca": {"Vzz_1e21_V_per_m2": 1.7, "asymmetry": 0.84, "isotope": "43Ca", "quadrupole_coupling_size_MHz": 1.68, "highest_NQR_line_MHz": 0.332}, "Cu": {"Vzz_1e21_V_per_m2": 4.96, "asymmetry": 0.46, "Vzz_axis": "at 89° to its shortest bond (to Zn)", "isotope": "63Cu", "quadrupole_coupling_size_MHz": 26.4, "highest_NQR_line_MHz": 13.7}, "Zn": {"Vzz_1e21_V_per_m2": -1.96, "asymmetry": 0.7, "isotope": "67Zn", "quadrupole_coupling_size_MHz": 5.77, "highest_NQR_line_MHz": 1.6}}}, "structure": {"cell": {"a": 9.694, "b": 5.662, "c": 7.704, "beta": 102.84}, "sites": [["Ca", "8f", 0.1496, 0.1346, 0.1488], ["Cu", "8f", 0.1337, 0.3639, 0.502], ["Zn", "4e", 0, 0.6275, 0.25]], "relaxed_in": "r²SCAN", "starting_structure": "a calculated one from the Alexandria database"}, "ground_state": {"method": "r²SCAN", "program": "dft", "energy_above_hull_meV_per_atom": 8, "magnetic_order": "none"}, "notes_on_the_results": {"notes": ["By Löwdin's projections, Cu's d orbitals hold 9.79 electrons, and dxy + dx²−y² − (dxz + dyz)/2 − dz² is 0.00, with z along the axis of Vzz. These counts move charge from anions to cations, so they compare only between sites with like neighbours, and to about 0.03 electron. A positive imbalance makes Vzz more positive, but uneven p orbitals, which aren't counted, often outweigh it.", "At Ca and Zn, a coarser mesh of k-points may change the gradient by up to a quarter, or by 0.04 × 10²¹ V/m² where it is small.", "Where the asymmetry is near 1, Vzz's sign and axis say little."]}, "run_times": {"this_property": ["r²SCAN single point with electric field gradients, 2 runs (10 atoms): 25 s (1,008 k-points) and 41 s (2,160 k-points) on 16 vCPUs (AMD EPYC).", "r²SCAN single point (10 atoms, 450 k-points): 22 s on 16 vCPUs (AMD EPYC).", "Together these used 23 vCPU-minutes."]}}